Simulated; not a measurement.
{"formula": "K6Pd3Br4Cl8", "space_group": "Amm2", "property": "band gap", "method": {"name": "HSE06, without phonons or spin–orbit coupling, but for the values that name the coupling", "program": "dft", "known_error": "We have no test on such crystals, and in our tests on nine compounds of Pd, Pt or Ir without moments, none an oxide, fluoride or chloride, HSE06 missed the measured gap by 0.3 eV on average, either way."}, "notes": ["If this gap lies between the filled and the empty d levels of Pd, excitations within that shell can absorb light far below it.", "Coordinates of k are in the reciprocal axes of the conventional cell."], "values": {"band_gap_eV": 2.54, "gap_type": "direct", "valence_top_at": "zone-boundary point k = (0, 1, 0)", "conduction_bottom_at": "zone-boundary point k = (0, 1, 0)", "least_direct_gap_eV": 2.54, "band_gap_with_spin_orbit_eV": 2.5}, "structure": {"cell": {"a": 4.079, "b": 31.262, "c": 9.664}, "sites": [["K", "4d", 0, 0.084, 0.001], ["K", "4d", 0, 0.0862, 0.5], ["K", "4d", 0, 0.2452, 0.4931], ["Pd", "2b", 0.5, 0, 0.2514], ["Pd", "4e", 0.5, 0.1675, 0.7482], ["Br", "2b", 0.5, 0, -0.003], ["Br", "2b", 0.5, 0, 0.5051], ["Br", "4e", 0.5, 0.1686, 1.0006], ["Cl", "4e", 0.5, 0.0742, 0.2512], ["Cl", "4e", 0.5, 0.0935, 0.7508], ["Cl", "4e", 0.5, 0.1663, 0.5065], ["Cl", "4e", 0.5, 0.2415, 0.745]], "relaxed_in": "r²SCAN+rVV10", "starting_structure": "a calculated one from the Materials Project"}, "ground_state": {"method": "r²SCAN+rVV10", "program": "dft", "energy_above_hull_meV_per_atom": 1, "band_gap_eV": 1.37, "magnetic_order": "none"}, "notes_on_the_results": {"notes": ["The gap with spin–orbit coupling is HSE06's, less the 0.04 eV that the coupling takes from the gap in r²SCAN on this structure."]}, "run_times": {"this_property": ["HSE06 single point with band energies (21 atoms, 35 k-points, bands at 6 k-points): 31 s on 32 vCPUs (AMD EPYC).", "r²SCAN single point (21 atoms, 18 k-points): 12 s on 4 vCPUs (AMD EPYC).", "r²SCAN single point (21 atoms, 64 k-points): 13 s on 16 vCPUs (AMD EPYC).", "r²SCAN single point with band energies, 2 runs (21 atoms, 18 k-points): 23 s (bands at 4 k-points) and 64 s (bands at 36 k-points) on 4 vCPUs (Intel Xeon).", "r²SCAN+SOC single point with band energies (21 atoms, 18 k-points, with a search for the band edges over many further k-points): 2.7 min on 16 vCPUs (Intel Xeon).", "Together these used 70 vCPU-minutes.", "Of these, the runs added for a study of the band edges with spin–orbit coupling (methods run: r²SCAN, r²SCAN+SOC) used 53 vCPU-minutes.", "A calculation may also rest on runs that weren't added for it."]}}